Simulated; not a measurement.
{"formula": "LaRu2CP", "space_group": "Cmcm", "property": "electric field gradients and quadrupole couplings", "method": {"name": "r²SCAN", "program": "dft", "known_error": "In our tests on 74 crystals, 83 quadrupole couplings of various elements lay typically 10% from the measured ones, and within 25% four times in five, though small ones can be far off."}, "notes": ["The gradients are for atoms at rest. Vzz is the tensor's principal value of largest size. A coupling is the size of eQVzz/h, for the isotope's tabulated quadrupole moment Q (Stone, IAEA, INDC(NDS)-0833, 2021)."], "caution": "Some of these results are doubtful; see the notes after them.", "values": {"sites": {"La": {"Vzz_1e21_V_per_m2": -5.02, "asymmetry": 0.6, "Vzz_axis": "along a", "isotope": "139La", "quadrupole_coupling_size_MHz": 25.0, "highest_NQR_line_MHz": 5.16}, "Ru": {"Vzz_1e21_V_per_m2": 4.44, "asymmetry": 0.8, "isotope": "101Ru", "quadrupole_coupling_size_MHz": 49.3, "highest_NQR_line_MHz": 13.5}, "C": {"Vzz_1e21_V_per_m2": -2.83, "asymmetry": 0.34}, "P": {"Vzz_1e21_V_per_m2": -0.83, "asymmetry": 0.35}}}, "structure": {"cell": {"a": 3.974, "b": 10.979, "c": 7.164}, "sites": [["La", "4c", 0, 0.4515, 0.25], ["Ru", "8f", 0, 0.1668, 0.0547], ["C", "4a", 0, 0, 0], ["P", "4c", 0, 0.729, 0.25]], "relaxed_in": "r²SCAN", "starting_structure": "a calculated one, made by putting other elements into a structure from the Materials Project or the Crystallography Open Database and relaxing it with the learned potential PET-OMat"}, "ground_state": {"method": "r²SCAN", "program": "dft", "energy_above_hull_meV_per_atom": 16, "magnetic_order": "none"}, "notes_on_the_results": {"notes": ["At Ru, C and P, a coarser mesh of k-points may change the gradient by up to a quarter, or by 0.04 × 10²¹ V/m² where it is small.", "Where the asymmetry is near 1, Vzz's sign and axis say little."]}, "run_times": {"this_property": ["r²SCAN single point with electric field gradients, 2 runs (10 atoms): 16 s (1,344 k-points) and 21 s (2,700 k-points) on 16 vCPUs (AMD EPYC)."]}}